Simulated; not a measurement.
{"formula": "Mg2VN3", "space_group": "Cmc2_1", "property": "point defect", "of": {"defect": "Li on Mg's site"}, "method": {"name": "HSE06 supercell at one k-point, with the atoms held where r²SCAN left them after a search in PBEsol, and corrected for its size", "program": "VASP 6.6.1, with our DFT code for the band gap and the permittivities, and pydefect 0.10.1 for the correction", "known_error": "Only two deep acceptors' levels were checked, which were 0.06 and 0.13 eV deeper than measured; it binds localised holes less deeply than our study in r²SCAN, by up to 2 eV in the widest gaps."}, "notes": ["Charges from +1 to −1 were calculated, in a supercell of 72 atoms whose images lie 9.8 Å apart. There, at one mean-value k-point, away from Γ, VASP relaxed ten defect structures with PBEsol, and then, with r²SCAN, the best at each charge that the defect held. A relaxation stops, often at its first step in the second functional, once it is predicted to gain under 4 meV more in the first or 8 meV in the second, and that gain is counted. One that runs out of steps may have up to 50 meV left. The size correction (after Kumagai and Oba) uses a static permittivity of 10.4 to 14.4 by axis.", "Only the nearest neighbours are listed, so longer bonds may be left out.", "The remaining notes are on the crystal's structure and ground state.", "The gap in r²SCAN is typically 20 to 30% too narrow, by our tests."], "caution": "Some of these results are doubtful; see the notes after them.", "values": {"host_band_gap_eV": 3.06, "stable_charges": [0, -1], "further_charges_may_be_stable": true, "transition_levels": [{"charges": "0/-1", "above_valence_band_eV": null, "below_conduction_band_eV": null}]}, "structure": {"cell": {"a": 9.849, "b": 5.788, "c": 5.05}, "sites": [["Mg", "8b", 0.1648, 0.1661, 0], ["V", "4a", 0, 0.3361, 0.4943], ["N", "4a", 0, 0.3641, 0.1296], ["N", "8b", 0.1484, 0.1839, 0.5824]], "relaxed_in": "r²SCAN", "starting_structure": "a calculated one from the Materials Project"}, "ground_state": {"method": "r²SCAN", "program": "our DFT code", "energy_above_hull_meV_per_atom": 0, "magnetic_order": "none"}, "notes_on_the_results": {"notes": ["VASP then ran HSE06 on two of the defect's structures and on the perfect cell, with the atoms held. Those are the states that were stable in r²SCAN or might become so, and the hybrid hasn't tested any other charge. The valence-band top is the perfect cell's highest level, moved by r²SCAN's step from its k-point to the true top, and the gap of 3.1 eV is HSE06's by our DFT code.", "A carrier is widely spread in the hybrid. In so small a cell its exchange with itself and the size correction then make its level too deep, so that isn't settled. In our tests such acceptors came out 0.15 to 0.35 eV deeper than measured.", "As the Fermi level rises through the gap, the defect's charge goes from 0 to −1. (0/−1) isn't settled, and came out 0.43 eV above the valence-band top and 2.63 eV below the conduction-band bottom. No positive state was found to be stable in the gap (but no starting structure put a second hole into the first one's distortion).", "Counting from the valence-band top, the study from r²SCAN's energies, in the same gap, has (0/−1) at 0.45 eV. That study's energy at a charge of 0 isn't plain r²SCAN's, whose self-interaction tends to spread a carrier. The trapped hole's energy is taken from its orbital, as calculated in the same structure without that carrier.", "At a charge of −1, it has 4 N at 2.10 to 2.16 Å, where Mg had 4 N at 2.07 to 2.12 Å. At a charge of 0, with one unpaired electron and 40% of the atoms' spin on one N, it has 4 N at 2.05 to 2.43 Å, where Mg had 4 N at 2.07 to 2.12 Å.", "At a charge of 0, HSE06 leaves a force of 1.1 eV/Å, net of any in the perfect cell, on an atom, so that state might gain up to some tenths of an eV by relaxing. At a charge of 0 a carrier has a wide orbital, which in so small a cell gains up to 0.15 eV too much by exchange with itself, so it may be bound that much less. With self-interaction taken out, the study in r²SCAN traps a hole 0.45 eV from the valence-band top, at a charge of 0. Methods can differ by half an eV or more on such a carrier, even on one structure.", "HSE06 often makes so wide a gap too narrow, by a few tenths of an eV or, in the widest, by over 2 eV, so levels may lie further from one edge or both than is given, and one just inside the true gap may be missed."]}, "run_times": {"this_property": ["Our DFT code, r²SCAN single point (12 atoms, 72 k-points): 5 s on 4 vCPUs (Intel Xeon 6975P-C).", "Our DFT code, HSE06 single point with band energies (12 atoms, 64 k-points, bands at 4 k-points): 47 s on 16 vCPUs (Intel Xeon).", "Our DFT code, r²SCAN single point with band energies (12 atoms, 126 k-points, bands at 4 k-points): 15 s on 4 vCPUs (Intel Xeon).", "Our DFT code, r²SCAN DFPT Γ-point phonons, permittivity and Born charges with their ground state (12 atoms, 96 k-points, further k-points of its own for the field's response): 87 s on 4 vCPUs (Intel Xeon Platinum 8175M).", "pydefect, finite-size charge corrections, 14 runs: 2 to 3 s each on 4 vCPUs (AMD EPYC), summing to 35 s.", "Its runs, timed or not, include those on the perfect crystal, and the semilocal search for the defect's structures."]}}